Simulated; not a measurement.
{"formula": "Ag7Se3F", "space_group": "Cm", "property": "plasma frequency and Fermi velocity", "method": {"name": "r²SCAN", "program": "The DFT code and BoltzTraP2 26.3.1", "known_error": "In our tests on 28 metals, its plasma frequencies missed the measured ones by 13% in the median and were mostly too high, most of all in the magnets Fe and FeSn, at 1.7 and 2.6 times the measured."}, "notes": ["BoltzTraP2 interpolated the bands from 777 irreducible k-points. The sums over the Fermi surface are at 300 K, without spin–orbit coupling. The plasma frequency is Drude's, unscreened. All electrons are taken to have one mean free path λ, which isn't calculated. Correlations that make electrons heavier are left out."], "caution": "The crystal's structure or ground state is in some doubt; see the notes after the results.", "values": {"plasma_frequency_eV": 1.7, "rms_fermi_velocity_1e5_m_per_s": 3.85, "resistivity_times_mean_free_path_1e-16_ohm_m2": 69.0, "lowest_plasma_frequency_eV": 0.84, "highest_plasma_frequency_eV": 2.1, "resistivity_times_mean_free_path_along_best_axis_1e-16_ohm_m2": 44.1, "resistivity_times_mean_free_path_along_worst_axis_1e-16_ohm_m2": 316}, "structure": {"cell": {"a": 9.15, "b": 9.81, "c": 5.438, "beta": 118.72}, "sites": [["Ag", "2a", 0, 0, 0], ["Ag", "2a", 0.3341, 0, 0.5998], ["Ag", "2a", 0.6303, 0, 0.3802], ["Ag", "4b", -0.0933, 0.2071, 0.5955], ["Ag", "4b", 0.2598, 0.234, -0.0317], ["Se", "2a", 0.659, 0, 0.904], ["Se", "4b", 0.0989, 0.2085, 0.3644], ["F", "2a", 0.3144, 0, 1.0744]], "relaxed_in": "r²SCAN", "starting_structure": "a calculated one from the Alexandria database"}, "ground_state": {"method": "r²SCAN", "program": "dft", "energy_above_hull_meV_per_atom": 66, "magnetic_order": "none"}, "notes_on_the_results": {"notes": ["The plasma frequency is 2.10 eV along b, 1.88 at 2° from c and 0.84 at 2° from the normal to the bc plane, with a root mean square of 1.70. On their own k-mesh, these sums have 0.15 states per eV and atom at the Fermi level.", "The resistivity times λ is 44.1 × 10⁻¹⁶ Ω m² along b, 56.7 along c and 316 normal to the bc plane, with a harmonic mean of 69.0.", "The remaining notes are on the crystal's structure and ground state.", "The crystal's relaxation moved far from the starting structure.", "Started from a learned potential's guess instead, DFT relaxes the crystal into another form, with space group Cm and 20.46 Å³ per atom, which is 23 meV per atom lower, and which the energy above the hull doesn't count."]}, "run_times": {"this_property": ["r²SCAN single point with band energies, 5 runs (11 atoms, 192 k-points): from 20 s (bands at 114 k-points) to 71 s (bands at 777 k-points) on 16 vCPUs (AMD EPYC), summing to 3.5 min.", "BoltzTraP2, band interpolation and Boltzmann transport, 3 runs (11 atoms, 3 bands): from 2 s (114 irreducible k-points) to 4 s (777 irreducible k-points) on 4 vCPUs (AMD EPYC), summing to 9 s.", "Together these used 56 vCPU-minutes."]}}